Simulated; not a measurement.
{"film": "amorphous Sn–Zn oxide (Sn:Zn = 1:1)", "defect": "one added H", "series": "Added H atoms in amorphous Sn–Zn oxide (Sn:Zn = 1:1), from site to site", "method": "Plane-wave PAW DFT in our DFT code, at the one k-point (¼, ¼, ¼) and at the film's own fixed lattice. r²SCAN found the structures, with the middle of a smooth cutoff at 330 eV in the searches and then at 540 eV. HSE06, DD-PBE0 and HISS are single points at those structures, at 510 eV. DD-PBE0 has 1/ε∞ = 0.263 of exact exchange, by the film's calculated ε∞, and HISS is a double range-separated hybrid. An even number of electrons was relaxed without spin, and then tested for a lower magnetic state in r²SCAN, but in the hybrids only at saddles with a narrow gap. \"HSE06, relaxed\" is no single point, but has each structure converged again in HSE06. At each charge DFT relaxed starting structures about the site, and for a full shell that stayed there a learned potential proposed more. The lowest form at the site was taken, which needn't be the lowest in the cell. Where hops were searched, it then settled, step by step, into any lower minimum that it reaches with its electrons kept, either over less than 0.2 eV or, if that minimum is no hop away, by a way no higher than its lowest hop. Values are for the settled form unless they say otherwise. H was searched throughout one sphere, of radius 3.5 Å about an O, so its forms lie at different places. At +1 it's a hydroxyl. At −1 it was searched as H⁻ on metal, and separately as a hydroxyl beside two electrons that metals trap within 4.2 Å of the H, and a level takes the lower of those in each method unless it says otherwise. That second search mostly began by drawing two metals together as the O between them made way, or by making room for a lone pair on any Sn, Sb or Ge. It had no learned potential, hops or settling, so how fast its form arises is unknown, and charge 0 wasn't started from it. A hop moves an O or H by over 1.5 Å to another site, or changes what an H is bonded to. It keeps any trapped electrons at every minimum and saddle on its way, and in r²SCAN has a barrier back of at least 0.15 eV. Its barrier is r²SCAN's highest saddle over the start, with no zero-point energy or correction for images. Where it has several, those within 0.1 eV of that one were tested too, and some lower ones, as where its prefactor is large. Its rate adds the waiting time over any of them that lengthens the wait by a quarter or more in some method. An untested one may still be the slowest. A rate is along that one way, and counts no time in any minimum but the start. A hop's end may fall further. A single hop may be undone, so these aren't the activation energies of diffusion. Climbing-image nudged elastic bands (NEBs) ran towards the likeliest neighbouring minima. A saddle was sought at each hump, and any that converged was relaxed down both sides, until saddles, or NEBs with no hump, joined the two ends, or a few rounds had run. The lowest hops found are given, with each sort of end in turn. Rates are from harmonic transition-state theory with quantum modes and no thermal expansion, times Skodje and Truhlar's tunnelling factor for a parabolic barrier. A prefactor is one saddle's rate divided by exp(−barrier/kT), so it includes the zero-point energy, which the barrier leaves out. Every method's rate has r²SCAN's prefactor, in which any other mode within 15 cm⁻¹ of zero counts as 15. The modes are the whole cell's, at the lower cutoff. Structures and charges are r²SCAN's. A metal counts as bonded to O and to H within 2.6 and 2.35 Å for Sn and 2.5 and 2.25 Å for Zn. A bond to O is broken or made if it passes that by 0.15 Å on both sides. Coordinates are in Å from the O, the vacant site, the H or the middle of two H.", "film's_making": "The film is modelled by 6 cubic and periodic cells of 155 atoms, with no surface and no hydrogen of their own. They're fully oxidised (Sn at +4, Zn at +2), so no cation dopes them, and they have no carriers. A learned potential cooled each from a melt, at 30 K/ps from 1,900 to 700 K, at no pressure. Its cations began mixed at random, and cells so small can't show whether they would separate. r²SCAN relaxed the cells to zero pressure, though a cube keeps a shear stress, mostly of 1 to 2 GPa, and aged them: it put a vacancy (neutral, and +2) or a proton at each O, or a hydride beside each metal atom, relaxed, undid that and relaxed again, and kept forms that were over 0.04 eV lower with no O–O or metal–metal bond. A wider search can still find lower ones. A sputtered or ALD film isn't made so, and its structure may differ.", "known_errors": "A random sample of defects was repeated, across some tens of amorphous oxides of In or Sn with various other cations. At the same structures, 55 r²SCAN barriers differed in VASP by 0.04 eV (root mean square; 5% of their mean). Against the RPA at the same structures, 227 barriers differed by 14% of their mean in r²SCAN, 8% in HSE06, 7% in DD-PBE0 and 18% in HISS (root mean squares). On average r²SCAN's were 7% lower, and HISS's 7% higher. The following tests are of the same methods in amorphous In–Ga–Zn oxides, and not in this film. At 34 sites r²SCAN's search was repeated with twice the effort and another seed. Of their 50 lowest barriers, 37 stayed within 0.05 eV. The rest moved by a median of 24%, and three several-fold, mostly as the defect began in another form. At the full cutoff and with opposite finite differences, 12 hops' r²SCAN prefactors moved by 0.08 of a decade (root mean square; 20%), but the harmonic approximation itself wasn't tested. Converged again in cells eight times as large, in r²SCAN at the lower cutoff, 61 barriers moved by 0.10 eV (root mean square; 12% of their mean), and most where the defect rearranges the film widely. Nine more had saddles whose filled level lay over r²SCAN's conduction edge or within 0.3 eV of it, and at least four of those ionised. Even with their electrons kept at the defect, the nine fell by 25% on average (17% in HSE06 at those structures), and two by over 75%. ", "lab_check": "Nothing that this method gives for defects in this film has been checked against measurements. Against six measured amorphous oxides with Sn or Mg, HSE06's gaps were on average 31% too narrow, and HISS's and DD-PBE0's 12 and 15% off (root mean squares). What follows is of the same method in oxides of In, Ga and Zn alone. We found no measurement of single hops in a film, or of H⁻'s, so only H⁺'s long-range diffusion was tested. For H⁺ in crystalline In₂O₃, HSE06's diffusivity at 450 °C was 6 times the measured one, within our bar of 30 times, but its activation energy was 44% (0.21 eV) too high, which misses our bar of 25%. In amorphous InGaZnO₄, HSE06's diffusivity (a geometric mean of eight cells) was off from four measured ones by a factor of 12 (from the logarithms' root mean square), within the bar of 30, being about 12 times too low at 100 °C and 19 times too high at 400. Its activation energy was 54% (0.44 eV) over the slope through those four, which misses the bar of 25%, and the other methods' were 46 to 68% over. The search was widened after the first comparison, in which HSE06 had a factor of 14 and 61%. The four are from one study, by way of a later paper's figure, of films rich in H whose ratio we took to be 1:1:1, and don't lie on one line: deuterium's slope up to 200 °C is 0.89 eV, and H's from 300 °C is 1.29. In crystalline ZnO, where we set no bar as measured slopes disagree, HSE06's diffusivity at 300 °C was about 85 times two measured ones, which traps may lower. Models of films' anneals and transistors' drift that were built on like calculations have missed their tests against measurements.", "cell": {"atoms": "Sn31 Zn31 O93", "side_Å": 12.39, "film's_density_g/cm³": 6.2}, "site": "cell 2, site 137, an O that was chosen at random, apart from its cell's others", "charges": [{"charge": "+1", "start": {"hydrogen_is": "a hydroxyl", "hydrogen": [{"nearest_O_Å": 0.975, "next_O_Å": 2.08, "between_those_O_Å": 2.6, "nearest_O's_metals": "Zn at 1.96 Å (4 O), Zn at 2.07 Å (4 O), Sn at 2.26 Å (6 O)", "Bader_charge_e": 0.61}]}, "search": "19 relaxations at neighbouring places, 46 NEBs and 51 saddles", "hops": [{"hop": "the proton moves to another O", "saddles_on_the_way": 1, "H_moves_Å": [0.91], "film's_change": {"furthest_move": "O by 0.35 Å"}, "saddle": {"its_unstable_mode_moves_most": "H", "hydrogen": [{"nearest_O_Å": 1.214, "next_O_Å": 1.23, "between_those_O_Å": 2.34, "nearest_O's_metals": "Zn at 2.01 Å (5 O), Sn at 2.15 Å (6 O), Sn at 2.26 Å (6 O)", "Bader_charge_e": 0.61}], "atoms_within_3.5_Å_of_the_moving_H_xyz": "H 0.00 0.00 0.00; O -0.50 1.10 0.08; O 0.32 -1.03 0.59; Sn 0.06 0.43 2.16; Zn -1.37 -2.05 0.27; Zn -2.41 1.06 -0.52; O 1.51 1.62 1.55; Zn 1.81 -2.18 0.20; O 0.99 -1.11 -2.47; Sn 0.84 2.76 -0.19; O -1.79 -0.33 2.43; O 2.45 1.64 -1.00; O -3.01 -1.04 -0.10; Zn 2.60 -0.24 -1.86; O -1.16 -2.80 -1.53", "imaginary_wavenumber_cm⁻¹": 969}, "end": {"hydrogen_is": "a hydroxyl", "hydrogen": [{"nearest_O_Å": 0.99, "next_O_Å": 1.76, "between_those_O_Å": 2.52, "nearest_O's_metals": "Zn at 2.03 Å (5 O), Sn at 2.20 Å (6 O), Sn at 2.37 Å (6 O)", "Bader_charge_e": 0.62}]}, "end_over_the_start_eV": {"r²SCAN": 0.17, "HSE06": 0.15, "DD-PBE0": 0.15, "HISS": 0.14, "HSE06, relaxed": 0.15}, "barrier_eV": {"r²SCAN": 0.34, "HSE06": 0.35, "DD-PBE0": 0.36, "HISS": 0.42, "HSE06, relaxed": 0.35}, "barrier's_range_across_methods": {"eV": 0.09, "percent_of_their_mean": 24}, "zero-point_change_eV": -0.13, "rates": {"100 °C": {"prefactor_THz": 250.0, "log10_of_the_rate_per_second": {"r²SCAN": 9.9, "HSE06": 9.7, "DD-PBE0": 9.5, "HISS": 8.7, "HSE06, relaxed": 9.7}, "range_in_decades": 1.2, "H's_rate_over_D's": 3.4}, "250 °C": {"prefactor_THz": 81.0, "log10_of_the_rate_per_second": {"r²SCAN": 10.7, "HSE06": 10.6, "DD-PBE0": 10.4, "HISS": 9.8, "HSE06, relaxed": 10.6}, "range_in_decades": 0.9, "H's_rate_over_D's": 2.6}, "400 °C": {"prefactor_THz": 45.0, "log10_of_the_rate_per_second": {"r²SCAN": 11.1, "HSE06": 11.0, "DD-PBE0": 11.0, "HISS": 10.5, "HSE06, relaxed": 11.1}, "range_in_decades": 0.7, "H's_rate_over_D's": 2.2}}}, {"hop": "the proton moves to another O", "saddles_on_the_way": 1, "H_moves_Å": [1.31], "film's_change": {"furthest_move": "Sn by 0.16 Å"}, "saddle": {"its_unstable_mode_moves_most": "H", "hydrogen": [{"nearest_O_Å": 1.188, "next_O_Å": 1.34, "between_those_O_Å": 2.5, "nearest_O's_metals": "Zn at 1.99 Å (5 O), Zn at 2.02 Å (4 O), Sn at 2.15 Å (6 O)", "Bader_charge_e": 0.61}], "atoms_within_3.5_Å_of_the_moving_H_xyz": "H 0.00 0.00 0.00; O 0.35 -0.11 -1.13; O -0.10 -0.16 1.33; Zn 1.40 -1.38 1.29; Zn 2.16 0.72 -0.75; Zn -1.85 -1.10 1.30; O -1.68 -1.89 -0.52; Sn -0.02 -2.16 -1.61; Zn -0.17 0.95 -2.74; O -1.12 2.32 1.39; O 1.26 -2.73 -0.12; O 2.99 -0.79 0.28; O 1.97 2.59 0.04; Sn -0.40 1.30 3.00", "imaginary_wavenumber_cm⁻¹": 1033}, "end": {"hydrogen_is": "a hydroxyl", "hydrogen": [{"nearest_O_Å": 0.986, "next_O_Å": 2.08, "between_those_O_Å": 2.93, "nearest_O's_metals": "Zn at 2.00 Å (5 O), Zn at 2.07 Å (4 O), Sn at 2.19 Å (6 O)", "Bader_charge_e": 0.62}]}, "end_over_the_start_eV": {"r²SCAN": 0.49, "HSE06": 0.52, "DD-PBE0": 0.52, "HISS": 0.58, "HSE06, relaxed": 0.52}, "barrier_eV": {"r²SCAN": 0.69, "HSE06": 0.76, "DD-PBE0": 0.78, "HISS": 0.92, "HSE06, relaxed": 0.76}, "barrier's_range_across_methods": {"eV": 0.23, "percent_of_their_mean": 29}, "zero-point_change_eV": -0.15, "rates": {"100 °C": {"prefactor_THz": 790.0, "log10_of_the_rate_per_second": {"r²SCAN": 5.5, "HSE06": 4.7, "DD-PBE0": 4.4, "HISS": 2.5, "HSE06, relaxed": 4.7}, "range_in_decades": 3.1, "H's_rate_over_D's": 3.8}, "250 °C": {"prefactor_THz": 210.0, "log10_of_the_rate_per_second": {"r²SCAN": 7.6, "HSE06": 7.0, "DD-PBE0": 6.8, "HISS": 5.5, "HSE06, relaxed": 7.0}, "range_in_decades": 2.2, "H's_rate_over_D's": 2.8}, "400 °C": {"prefactor_THz": 110.0, "log10_of_the_rate_per_second": {"r²SCAN": 8.8, "HSE06": 8.4, "DD-PBE0": 8.2, "HISS": 7.1, "HSE06, relaxed": 8.4}, "range_in_decades": 1.7, "H's_rate_over_D's": 2.3}}}, {"hop": "the proton moves to another O", "saddles_on_the_way": 3, "at_the_highest": "H turns on its O", "H_moves_Å": [3.3], "film's_change": {"furthest_move": "Zn by 1.21 Å", "move_over_0.5_Å": "1 Zn", "bonds_broken": "1 Zn–O"}, "saddle": {"its_unstable_mode_moves_most": "H", "hydrogen": [{"nearest_O_Å": 0.961, "next_O_Å": 2.48, "between_those_O_Å": 3.32, "nearest_O's_metals": "Zn at 1.91 Å (4 O), Sn at 2.12 Å (6 O)", "Bader_charge_e": 0.5}], "atoms_within_3.5_Å_of_the_moving_H_xyz": "H 0.00 0.00 0.00; O 0.79 0.55 -0.01; Zn -1.75 -0.80 -0.50; Zn 2.14 -0.71 -0.49; O -1.33 -1.68 1.24; Sn 0.24 2.05 1.40; O -1.59 1.16 1.65; O -0.98 -1.24 -2.22; O 2.12 -1.70 1.24; O -0.45 2.96 -0.29; Zn 0.25 -2.80 1.09; Zn -1.26 -0.47 2.77; O 1.35 0.88 2.67; O -3.00 0.57 -0.84; O 1.93 -2.07 -1.86; O 1.18 0.45 -3.19", "imaginary_wavenumber_cm⁻¹": 543}, "end": {"hydrogen_is": "a hydroxyl", "hydrogen": [{"nearest_O_Å": 0.971, "next_O_Å": 2.4, "between_those_O_Å": 3.04, "nearest_O's_metals": "Zn at 1.99 Å (4 O), Zn at 2.00 Å (4 O), Sn at 2.16 Å (6 O)", "Bader_charge_e": 0.58}]}, "end_over_the_start_eV": {"r²SCAN": 0.68, "HSE06": 0.71, "DD-PBE0": 0.72, "HISS": 0.74, "HSE06, relaxed": 0.71}, "barrier_eV": {"r²SCAN": 1.22, "HSE06": 1.22, "DD-PBE0": 1.22, "HISS": 1.21, "HSE06, relaxed": 1.21}, "barrier's_range_across_methods": {"eV": 0.01, "percent_of_their_mean": 1}, "zero-point_change_eV": -0.01, "rates": {"100 °C": {"prefactor_THz": 7.4, "log10_of_the_rate_per_second": {"r²SCAN": -3.6, "HSE06": -3.6, "DD-PBE0": -3.6, "HISS": -3.4, "HSE06, relaxed": -3.5}, "range_in_decades": 0.2, "H's_rate_over_D's": 1.7}, "250 °C": {"prefactor_THz": 6.9, "log10_of_the_rate_per_second": {"r²SCAN": 1.1, "HSE06": 1.1, "DD-PBE0": 1.1, "HISS": 1.2, "HSE06, relaxed": 1.2}, "range_in_decades": 0.1, "H's_rate_over_D's": 1.5}, "400 °C": {"prefactor_THz": 6.7, "log10_of_the_rate_per_second": {"r²SCAN": 3.7, "HSE06": 3.7, "DD-PBE0": 3.7, "HISS": 3.8, "HSE06, relaxed": 3.8}, "range_in_decades": 0.1, "H's_rate_over_D's": 1.4}}}]}, {"charge": "−1", "start": {"hydrogen_is": "H on metal", "hydrogen": [{"nearest_O_Å": 2.46, "its_metals": "Zn at 1.72 Å (4 O), Sn at 1.92 Å (5 O)", "Bader_charge_e": -0.46}]}, "search": "43 relaxations at neighbouring places, 23 NEBs and 26 saddles", "ionising": "It can give electrons to the conduction band, as it becomes a hydroxyl. In r²SCAN the lowest such way found has its top 2.05 eV over the start. That is only an upper bound, and has no rate, since the band lies well over its true edge at this k-point.", "hops": [{"hop": "H moves among the metals", "saddles_on_the_way": 6, "H_moves_Å": [4.26], "film's_change": {"furthest_move": "O by 2.47 Å", "move_over_0.5_Å": "3 O, 1 Zn and 1 Sn", "bonds_broken": "2 Sn–O and 2 Zn–O", "bonds_made": "5 Sn–O and 1 Zn–O"}, "saddle": {"its_unstable_mode_moves_most": "H", "hydrogen": [{"nearest_O_Å": 2.54, "its_metals": "Zn at 1.71 Å (3 O), Zn at 2.06 Å (3 O), Zn at 2.12 Å (5 O)", "Bader_charge_e": -0.46}], "atoms_within_3.5_Å_of_the_moving_H_xyz": "H 0.00 0.00 0.00; Zn 1.41 0.49 -0.83; Zn -1.76 -0.17 -1.05; Zn -0.81 1.33 1.44; O -2.01 1.54 -0.22; O 0.45 1.95 -1.63; O 0.36 -2.56 0.47; O -1.55 -0.85 1.95; Zn 0.19 -1.69 2.23; O 2.63 -0.90 -0.44; O 0.89 1.65 2.39; O -1.15 -0.31 -2.85; O 1.84 -0.92 2.78; O -2.93 -1.69 -0.76; O -0.44 3.31 1.00", "imaginary_wavenumber_cm⁻¹": 149}, "end": {"hydrogen_is": "H on metal", "hydrogen": [{"nearest_O_Å": 2.502, "its_metals": "Zn at 1.67 Å (3 O), Zn at 1.79 Å (4 O)", "Bader_charge_e": -0.44}]}, "end_over_the_start_eV": {"r²SCAN": 0.59, "HSE06": 0.59, "DD-PBE0": 0.59, "HISS": 0.65, "HSE06, relaxed": 0.57}, "barrier_eV": {"r²SCAN": 0.82, "HSE06": 0.8, "DD-PBE0": 0.8, "HISS": 0.84, "HSE06, relaxed": 0.78}, "barrier's_range_across_methods": {"eV": 0.06, "percent_of_their_mean": 8}, "zero-point_change_eV": -0.03, "rates": {"100 °C": {"prefactor_THz": 67.0, "log10_of_the_rate_per_second": {"r²SCAN": 2.8, "HSE06": 3.0, "DD-PBE0": 3.0, "HISS": 2.4, "HSE06, relaxed": 3.3}, "range_in_decades": 0.9, "H's_rate_over_D's": 1.2}, "250 °C": {"prefactor_THz": 62.0, "log10_of_the_rate_per_second": {"r²SCAN": 5.9, "HSE06": 6.1, "DD-PBE0": 6.0, "HISS": 5.7, "HSE06, relaxed": 6.3}, "range_in_decades": 0.6, "H's_rate_over_D's": 1.2}, "400 °C": {"prefactor_THz": 60.0, "log10_of_the_rate_per_second": {"r²SCAN": 7.7, "HSE06": 7.8, "DD-PBE0": 7.8, "HISS": 7.5, "HSE06, relaxed": 7.9}, "range_in_decades": 0.5, "H's_rate_over_D's": 1.1}}}, {"hop": "H moves among the metals", "saddles_on_the_way": 3, "at_the_highest": "a rearrangement on the way", "H_moves_Å": [1.92], "film's_change": {"furthest_move": "O by 2.34 Å", "move_over_0.5_Å": "7 O and 1 Sn", "bonds_broken": "4 Sn–O and 3 Zn–O", "bonds_made": "5 Sn–O and 1 Zn–O"}, "saddle": {"its_unstable_mode_moves_most": "O", "hydrogen": [{"nearest_O_Å": 2.403, "its_metals": "Zn at 1.65 Å (4 O), Sn at 1.90 Å (5 O)", "Bader_charge_e": -0.46}], "moving_O's_metals": "Sn at 1.93 Å (6 O), Sn at 2.00 Å (6 O)", "atoms_within_3.5_Å_of_the_moving_O_xyz": "O 0.00 0.00 0.00; Sn 1.76 0.01 -0.79; Sn -1.53 -1.29 -0.03; O 0.86 1.93 -1.34; O -1.92 -0.04 1.66; O -1.99 -0.34 -1.81; Sn -0.86 1.21 -2.34; O 1.77 -2.14 -0.55; O -0.50 -2.46 1.32; Sn -0.61 0.89 2.86; O 0.65 -0.02 -3.11; O -0.43 2.65 1.82; O 3.23 0.30 0.54; O -1.32 -2.88 -1.32", "imaginary_wavenumber_cm⁻¹": 64}, "end": {"hydrogen_is": "H on metal", "hydrogen": [{"nearest_O_Å": 2.511, "its_metals": "Zn at 1.73 Å (4 O), Sn at 1.87 Å (5 O)", "Bader_charge_e": -0.48}]}, "end_over_the_start_eV": {"r²SCAN": 0.96, "HSE06": 0.8, "DD-PBE0": 0.79, "HISS": 0.66, "HSE06, relaxed": 0.79}, "barrier_eV": {"r²SCAN": 1.2, "HSE06": 1.12, "DD-PBE0": 1.11, "HISS": 1.1, "HSE06, relaxed": 1.1}, "barrier's_range_across_methods": {"eV": 0.1, "percent_of_their_mean": 9}, "zero-point_change_eV": 0.05, "other_saddles_that_slow_it": [{"over_r²SCAN's_highest_eV": {"r²SCAN": 0.0, "HSE06": 0.08, "DD-PBE0": 0.09, "HISS": 0.18}, "imaginary_wavenumber_cm⁻¹": 47, "zero-point_change_eV": 0.02, "prefactor_THz": {"100 °C": 6.9, "250 °C": 9.0, "400 °C": 10.0}}, {"over_r²SCAN's_highest_eV": {"r²SCAN": -0.03, "HSE06": -0.04, "DD-PBE0": -0.04, "HISS": -0.06}, "imaginary_wavenumber_cm⁻¹": 40, "zero-point_change_eV": 0.05, "prefactor_THz": {"100 °C": 1.0, "250 °C": 1.5, "400 °C": 1.8}}], "rates": {"100 °C": {"prefactor_THz": 1.2, "log10_of_the_rate_per_second": {"r²SCAN": -4.4, "HSE06": -3.5, "DD-PBE0": -3.6, "HISS": -4.5, "HSE06, relaxed": -3.3}, "range_in_decades": 1.1, "H's_rate_over_D's": 0.8}, "250 °C": {"prefactor_THz": 1.8, "log10_of_the_rate_per_second": {"r²SCAN": 0.4, "HSE06": 1.1, "DD-PBE0": 1.1, "HISS": 0.6, "HSE06, relaxed": 1.2}, "range_in_decades": 0.8, "H's_rate_over_D's": 0.9}, "400 °C": {"prefactor_THz": 2.1, "log10_of_the_rate_per_second": {"r²SCAN": 3.0, "HSE06": 3.6, "DD-PBE0": 3.6, "HISS": 3.3, "HSE06, relaxed": 3.7}, "range_in_decades": 0.6, "H's_rate_over_D's": 0.9}}, "notes": ["Its rates, and H's over D's (in r²SCAN), count the other saddles given too, while the barrier and the prefactor beside them are those of r²SCAN's highest alone. A height over it is from single points at both saddles, as the search left them, with spin tested only at a narrow gap. Relaxed HSE06 takes HSE06's."]}, {"hop": "H moves among the metals", "saddles_on_the_way": 4, "H_moves_Å": [3.34], "film's_change": {"furthest_move": "O by 2.45 Å", "move_over_0.5_Å": "5 O and 1 Sn", "bonds_broken": "2 Sn–O and 1 Zn–O", "bonds_made": "4 Sn–O and 2 Zn–O"}, "saddle": {"its_unstable_mode_moves_most": "H", "hydrogen": [{"nearest_O_Å": 2.344, "its_metals": "Zn at 1.68 Å (4 O)", "Bader_charge_e": -0.35}], "atoms_within_3.5_Å_of_the_moving_H_xyz": "H 0.00 0.00 0.00; Zn -1.12 -0.40 1.19; O 0.46 -1.62 1.63; O -2.31 0.55 -0.14; O 0.18 1.48 -1.87; Zn 1.02 2.19 -0.24; O 2.03 -1.29 -0.75; Sn 0.54 -2.54 -0.37; O -0.11 -1.64 -2.15; O 1.79 1.36 1.51; O -1.14 1.53 2.13; Sn 1.24 -0.16 -2.57; Sn 1.67 -0.36 2.61; Sn -1.95 1.53 -2.11", "imaginary_wavenumber_cm⁻¹": 317}, "end": {"hydrogen_is": "H on metal", "hydrogen": [{"nearest_O_Å": 2.375, "its_metals": "Zn at 1.55 Å (4 O)", "Bader_charge_e": -0.36}]}, "end_over_the_start_eV": {"r²SCAN": 1.5, "HSE06": 1.48, "DD-PBE0": 1.48, "HISS": 1.54, "HSE06, relaxed": 1.47}, "barrier_eV": {"r²SCAN": 2.0, "HSE06": 2.1, "DD-PBE0": 2.13, "HISS": 2.38, "HSE06, relaxed": 2.05}, "barrier's_range_across_methods": {"eV": 0.38, "percent_of_their_mean": 18}, "zero-point_change_eV": -0.07, "rates": {"100 °C": {"prefactor_THz": 230.0, "log10_of_the_rate_per_second": {"HSE06": -14.0, "DD-PBE0": -14.4, "HISS": -17.8, "HSE06, relaxed": -13.4}, "range_in_decades": 4.4, "H's_rate_over_D's": 1.5}, "250 °C": {"prefactor_THz": 180.0, "log10_of_the_rate_per_second": {"HSE06": -5.9, "DD-PBE0": -6.2, "HISS": -8.7, "HSE06, relaxed": -5.5}, "range_in_decades": 3.1, "H's_rate_over_D's": 1.4}, "400 °C": {"prefactor_THz": 160.0, "log10_of_the_rate_per_second": {"HSE06": -1.5, "DD-PBE0": -1.7, "HISS": -3.6, "HSE06, relaxed": -1.2}, "range_in_decades": 2.4, "H's_rate_over_D's": 1.3}}, "notes": ["At the saddle, in r²SCAN, the highest filled level lies over the conduction edge or within 0.3 eV of it, so in a larger cell the band may take its electrons.", "At the end, in r²SCAN, the highest filled level lies over the conduction edge or within 0.3 eV of it, so in a larger cell the band may take its electrons."]}]}], "note_on_the_runs": "A run of rough relaxations has up to four, with the time of all and the steps of the longest.", "run_times": ["rough r²SCAN relaxations of a search, in our DFT code, 17 runs (156 atoms): 161 to 1,325 s each on 4 vCPUs (AMD EPYC, Intel Xeon).", "rough r²SCAN bands, with their saddles and descents, in our DFT code, 69 runs (156 atoms): 152 to 5,247 s each on 4 vCPUs (AMD EPYC, Intel Xeon).", "r²SCAN saddle search and single point, in our DFT code, 7 runs (156 atoms): 184 to 638 s each on 8 vCPUs (AMD EPYC, Intel Xeon).", "single points in HSE06, DD-PBE0, HISS, with the search for lower states, in our DFT code, 12 runs (156 atoms): 37 to 94 s each on one H100.", "HSE06 saddle search and single point, in our DFT code, 6 runs (156 atoms): 27 to 42 s each on one H100.", "r²SCAN relaxation and single point, in our DFT code, 6 runs (156 atoms): 152 to 535 s each on 8 vCPUs (AMD EPYC, Intel Xeon).", "HSE06 relaxation and single point, in our DFT code, 6 runs (156 atoms): 20 to 29 s each on one H100.", "the whole cell's rough r²SCAN force constants, by finite differences, in our DFT code, 10 runs (156 atoms): 150 to 182 s each on one H100.", "single points in r²SCAN, HSE06, DD-PBE0, HISS, with the search for lower states, in our DFT code, 3 runs (156 atoms): 37 to 62 s each on one H100."]}